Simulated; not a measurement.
{"material": "amorphous Si₀.₉Ga₀.₁O₁.₄₂N₀.₃₅ on Si", "family": "amorphous insulators on silicon, germanium and other cubic channels", "design": {"channel": "Si", "host": "Si", "guest": "Ga", "share": 0.1, "nitrogen": 0.2}, "what": "one periodic stack of amorphous Si₀.₉Ga₀.₁O₁.₄₂N₀.₃₅ and Si(001), with two interfaces", "formula": "Ga5N21O82Si133", "method": "A stack is periodic, with two abrupt interfaces on Si(001), and has no native oxide, interlayer, hydrogen or fixed charge. The insulator has just enough extra anions to take the electrons of the faces' cut bonds. The insulator was melted and quenched between the faces by the learned potential PET-MAD, with every mass set to 25 u, under restraints that keep the channel whole, its back bonds free of anions, the anions apart and the film unpolarised. Then r²SCAN relaxed it for up to about eight steps at one k-point, with the channel's inner planes held, and lined up the two sides by the potentials at their atoms. The insulator's edges are medians over 5 cells of the glass alone, which PET-MAD quenched and r²SCAN relaxed. They are from PBE0 with 1/ε∞ of exact exchange, in one snapshot of PET-MAD's zero-point and 300 K vibrations. The channel's edges are HSE06's at r²SCAN's lattice, with the valence edge raised as spin–orbit coupling raises r²SCAN's. The code is our DFT code, but for the channel's lattice and spin–orbit shift and the glass's ε∞, which are VASP's.", "check_against_measurements": {"summary": "This method failed its check, against internal photoemission from one group on 12 channels and photoemission from seven groups on silicon. Between channels, a change in the insulator's conduction edge over the channel's valence edge was 0.68 eV off (root mean square), where 0.5 was allowed and predicting no change gives 0.70. A change of insulator was 0.69 eV off for electrons, against 0.64, and 0.87 for holes, against 0.92. Without silica, both were about twice as far off as predicting no change. Against internal photoemission, the conduction edges of insulators other than silica lay 0.5 eV too low on silicon, on average, and 0.5 eV too high on germanium. Barriers for holes were 0.7 eV too high on average, and Al₂O₃'s and HfO₂'s on silicon 0.9 to 2.3 eV too high. Nine of the alloy channels weren't compared, SiGe among them. The channel's gap, which the barrier for electrons subtracts, is unchecked, as are the density, the permittivity and the bonds.", "properties": {}}, "caveats": ["The potential feels no long-range field, and it sets where the ions near the interface end up, and so the interface's dipole. Melting eight pairs again in r²SCAN moved their mean barriers by up to 0.7 eV, and the standard errors leave that out.", "A stack has a gap if r²SCAN gives it over 0.3 eV at its one k-point. The others are averaged in, and the mean is unsound if they are the majority.", "By our own rule, a cell is partly crystallised if its cations' strongest Bragg peak is over half a perfect crystal's. Glassy ones have 0.15 to 0.4 of it, and some lie between.", "The hybrid's gaps of these glasses can miss those of real films by about 2 eV either way. Silica's is 9.9 eV against a measured 8.9 (Afanas'ev and Stesmans, 2000)."], "against_photoemission": "This very pair wasn't compared. In the check's SiO₂ on Si, the insulator's conduction edge over the channel's valence edge is 0.11 eV below the median of 3 series of measurements (whose values span 0.2 eV), and the barrier for holes is 1.13 eV above the median of 5 series of measurements (whose values span 0.5 eV). Nitrogen moves the valence edge, and this design may miss by another amount.", "this_stack": {"electron_barrier_ev": 1.368, "hole_barrier_ev": 4.909, "r2scan_gap_at_one_k_point_ev": 0.356}, "mean_of_all_stacks": {"electron_barrier_ev": 2.432, "hole_barrier_ev": 3.837, "percent_with_a_gap": 60.0}, "partly_crystallised": false, "strongest_bragg_peak_of_the_cations": 0.266, "mean_atom_of_the_channel_faces": {"bonds_to_insulator_anions": 2.062, "bonds_to_insulator_cations": 0.125, "bonds_along_the_face": 0.0, "share_with_under_four_bonds": 0.0}, "largest_force_left_ev_angstrom": 0.086, "quench_ps": 13.8, "structure_from_learned_potential": {"lattice_angstrom": [[10.88, 0.0, 0.0], [0.0, 10.88, 0.0], [0.0, 0.0, 32.695]], "sites_fractional": [["Si", 0.0204, 0.975, 0.4217], ["Si", 0.2597, 0.3175, 0.4294], ["Si", 0.9801, 0.492, 0.4074], ["Si", 0.2634, 0.7785, 0.4182], ["Si", 0.4735, 0.9838, 0.4187], ["Si", 0.7896, 0.2758, 0.422], ["Si", 0.4877, 0.4934, 0.4197], ["Si", 0.8055, 0.7798, 0.4145], ["Si", 0.1316, 0.3755, 0.3733], ["Si", 0.3745, 0.1285, 0.3757], ["Si", 0.1361, 0.8803, 0.3706], ["Si", 0.3745, 0.6284, 0.3775], ["Si", 0.6325, 0.3764, 0.379], ["Si", 0.8871, 0.1182, 0.3816], ["Si", 0.6365, 0.8844, 0.3792], ["Si", 0.8713, 0.6294, 0.3674], ["Si", 0.0023, 0.2447, 0.335], ["Si", 0.2577, 0.0082, 0.3315], ["Si", 0.0062, 0.7541, 0.3312], ["Si", 0.2535, 0.5057, 0.3329], ["Si", 0.505, 0.2519, 0.3355], ["Si", 0.7542, 0.0077, 0.3352], ["Si", 0.5062, 0.7537, 0.3362], ["Si", 0.7441, 0.4973, 0.3318], ["Si", 0.125, 0.125, 0.2912], ["Si", 0.375, 0.375, 0.2912], ["Si", 0.125, 0.625, 0.2912], ["Si", 0.375, 0.875, 0.2912], ["Si", 0.625, 0.125, 0.2912], ["Si", 0.875, 0.375, 0.2912], ["Si", 0.625, 0.625, 0.2912], ["Si", 0.875, 0.875, 0.2912], ["Si", 0.0, 0.0, 0.2496], ["Si", 0.25, 0.25, 0.2496], ["Si", 0.0, 0.5, 0.2496], ["Si", 0.25, 0.75, 0.2496], ["Si", 0.5, 0.0, 0.2496], ["Si", 0.75, 0.25, 0.2496], ["Si", 0.5, 0.5, 0.2496], ["Si", 0.75, 0.75, 0.2496], ["Si", 0.125, 0.375, 0.208], ["Si", 0.375, 0.125, 0.208], ["Si", 0.125, 0.875, 0.208], ["Si", 0.375, 0.625, 0.208], ["Si", 0.625, 0.375, 0.208], ["Si", 0.875, 0.125, 0.208], ["Si", 0.625, 0.875, 0.208], ["Si", 0.875, 0.625, 0.208], ["Si", 0.0, 0.25, 0.1664], ["Si", 0.25, 0.0, 0.1664], ["Si", 0.0, 0.75, 0.1664], ["Si", 0.25, 0.5, 0.1664], ["Si", 0.5, 0.25, 0.1664], ["Si", 0.75, 0.0, 0.1664], ["Si", 0.5, 0.75, 0.1664], ["Si", 0.75, 0.5, 0.1664], ["Si", 0.125, 0.125, 0.1248], ["Si", 0.375, 0.375, 0.1248], ["Si", 0.125, 0.625, 0.1248], ["Si", 0.375, 0.875, 0.1248], ["Si", 0.625, 0.125, 0.1248], ["Si", 0.875, 0.375, 0.1248], ["Si", 0.625, 0.625, 0.1248], ["Si", 0.875, 0.875, 0.1248], ["Si", 0.0033, 0.9979, 0.082], ["Si", 0.2547, 0.2467, 0.0806], ["Si", 0.0066, 0.4935, 0.0837], ["Si", 0.2525, 0.7452, 0.0842], ["Si", 0.5037, 0.9989, 0.0835], ["Si", 0.7506, 0.2446, 0.0804], ["Si", 0.5078, 0.4965, 0.0842], ["Si", 0.7505, 0.7464, 0.0831], ["Si", 0.1274, 0.3711, 0.0386], ["Si", 0.3879, 0.1212, 0.0388], ["Si", 0.1259, 0.8628, 0.0417], ["Si", 0.3929, 0.6301, 0.0453], ["Si", 0.6232, 0.3763, 0.0388], ["Si", 0.8767, 0.1136, 0.037], ["Si", 0.6232, 0.8705, 0.0418], ["Si", 0.8765, 0.6139, 0.0455], ["Si", 0.9899, 0.2509, 0.9944], ["Si", 0.2913, 0.9579, 0.0047], ["Si", 0.978, 0.8009, 0.9906], ["Si", 0.2615, 0.5174, 0.0068], ["Si", 0.5122, 0.2429, 0.9911], ["Si", 0.7564, 0.9683, 0.9971], ["Si", 0.4979, 0.7568, 0.9969], ["Si", 0.7902, 0.4631, 0.0027], ["O", 0.0351, 0.4623, 0.5253], ["O", 0.0746, 0.6431, 0.5861], ["O", 0.7015, 0.003, 0.9501], ["N", 0.3752, 0.0801, 0.8645], ["O", 0.2838, 0.3819, 0.6518], ["Si", 0.0289, 0.7213, 0.4643], ["O", 0.9107, 0.064, 0.5812], ["O", 0.2262, 0.8361, 0.6264], ["N", 0.0434, 0.7665, 0.6598], ["N", 0.3968, 0.5243, 0.7106], ["O", 0.1571, 0.1408, 0.586], ["O", 0.7099, 0.5239, 0.7994], ["O", 0.1919, 0.1755, 0.7744], ["N", 0.5333, 0.5787, 0.4575], ["N", 0.0365, 0.1745, 0.9494], ["N", 0.0703, 0.6843, 0.8979], ["N", 0.5084, 0.3807, 0.6499], ["O", 0.765, 0.3739, 0.6293], ["O", 0.1925, 0.4167, 0.4616], ["Si", 0.2703, 0.6163, 0.7173], ["N", 0.9457, 0.8373, 0.437], ["Si", 0.9825, 0.316, 0.7505], ["O", 0.5249, 0.7847, 0.5958], ["O", 0.5872, 0.1867, 0.5215], ["O", 0.9813, 0.6631, 0.9688], ["O", 0.4753, 0.5341, 0.8173], ["Si", 0.203, 0.4813, 0.792], ["Si", 0.5045, 0.6585, 0.6221], ["Si", 0.0436, 0.0917, 0.6962], ["Si", 0.5897, 0.6108, 0.797], ["O", 0.9039, 0.8678, 0.8775], ["N", 0.3827, 0.5671, 0.6032], ["O", 0.3901, 0.8585, 0.9849], ["O", 0.909, 0.5469, 0.683], ["O", 0.5342, 0.9355, 0.5312], ["Si", 0.8098, 0.5271, 0.7217], ["Si", 0.0286, 0.6282, 0.6788], ["Si", 0.5366, 0.6028, 0.7074], ["O", 0.0914, 0.4102, 0.7693], ["O", 0.6935, 0.429, 0.4967], ["Ga", 0.2533, 0.9495, 0.8665], ["O", 0.3533, 0.5562, 0.9067], ["O", 0.6269, 0.7262, 0.8232], ["O", 0.9572, 0.2128, 0.7844], ["O", 0.2145, 0.8018, 0.8433], ["O", 0.6087, 0.1229, 0.8311], ["N", 0.6396, 0.58, 0.6179], ["O", 0.7384, 0.7275, 0.4542], ["O", 0.1029, 0.0388, 0.4573], ["N", 0.9724, 0.6773, 0.8298], ["O", 0.0611, 0.0069, 0.8042], ["Si", 0.4721, 0.386, 0.8162], ["Si", 0.9715, 0.9401, 0.7702], ["O", 0.4246, 0.1405, 0.783], ["N", 0.4963, 0.4821, 0.5368], ["Si", 0.2802, 0.4367, 0.9273], ["O", 0.5785, 0.3427, 0.7834], ["O", 0.3256, 0.3686, 0.7935], ["O", 0.0946, 0.2301, 0.8476], ["O", 0.1319, 0.0303, 0.8954], ["O", 0.0435, 0.8797, 0.5765], ["Si", 0.913, 0.7336, 0.785], ["O", 0.7711, 0.303, 0.8281], ["N", 0.5553, 0.6909, 0.9516], ["O", 0.2341, 0.0247, 0.9642], ["O", 0.3522, 0.298, 0.5822], ["Si", 0.2664, 0.2006, 0.557], ["Si", 0.4732, 0.0678, 0.8236], ["O", 0.4724, 0.3085, 0.8577], ["Si", 0.3852, 0.4083, 0.6142], ["O", 0.251, 0.5291, 0.5318], ["N", 0.9597, 0.6957, 0.5113], ["O", 0.0065, 0.1064, 0.6495], ["O", 0.1857, 0.5431, 0.8364], ["O", 0.0257, 0.5884, 0.4417], ["N", 0.6551, 0.693, 0.5306], ["O", 0.8037, 0.6689, 0.9034], ["O", 0.1462, 0.558, 0.6951], ["Si", 0.0763, 0.1556, 0.8068], ["O", 0.4598, 0.769, 0.8791], ["Si", 0.0962, 0.7783, 0.6069], ["Si", 0.1711, 0.4242, 0.51], ["Ga", 0.7958, 0.7712, 0.5039], ["O", 0.6619, 0.1988, 0.9852], ["O", 0.8387, 0.0761, 0.8446], ["Ga", 0.1239, 0.2234, 0.9016], ["O", 0.3363, 0.4265, 0.9736], ["O", 0.3598, 0.2734, 0.7196], ["O", 0.159, 0.9864, 0.6934], ["Si", 0.6489, 0.1402, 0.9394], ["Si", 0.9905, 0.5879, 0.547], ["O", 0.1759, 0.7568, 0.4593], ["N", 0.3419, 0.1068, 0.5227], ["Si", 0.7327, 0.1776, 0.8515], ["O", 0.7194, 0.1974, 0.9001], ["Si", 0.1815, 0.8482, 0.6746], ["N", 0.8396, 0.3904, 0.7485], ["O", 0.1843, 0.2811, 0.5241], ["O", 0.2659, 0.7616, 0.7048], ["O", 0.972, 0.2966, 0.5981], ["Si", 0.5568, 0.8326, 0.8473], ["O", 0.37, 0.879, 0.4308], ["O", 0.837, 0.923, 0.5234], ["O", 0.4794, 0.92, 0.8159], ["O", 0.7369, 0.5158, 0.9597], ["O", 0.8913, 0.3862, 0.4272], ["Si", 0.4935, 0.0711, 0.5114], ["Si", 0.6858, 0.6149, 0.9288], ["Si", 0.3233, 0.2311, 0.7647], ["O", 0.9533, 0.0216, 0.729], ["O", 0.8286, 0.806, 0.5938], ["Si", 0.7283, 0.38, 0.7886], ["Ga", 0.7385, 0.6663, 0.583], ["Si", 0.3904, 0.3833, 0.6865], ["O", 0.0252, 0.9051, 0.9565], ["O", 0.0237, 0.802, 0.7576], ["Si", 0.5918, 0.5407, 0.5028], ["N", 0.8438, 0.8774, 0.7955], ["O", 0.4004, 0.7204, 0.5334], ["Si", 0.0974, 0.0277, 0.9448], ["Si", 0.3839, 0.5752, 0.5485], ["O", 0.5573, 0.6637, 0.7521], ["O", 0.7584, 0.2244, 0.4679], ["N", 0.4968, 0.1924, 0.9363], ["O", 0.7823, 0.2933, 0.5511], ["O", 0.8464, 0.646, 0.7506], ["Si", 0.8977, 0.9183, 0.568], ["Si", 0.4747, 0.6442, 0.908], ["O", 0.5073, 0.0509, 0.4617], ["N", 0.6678, 0.5146, 0.6987], ["Si", 0.4054, 0.2145, 0.8937], ["O", 0.1307, 0.4686, 0.9294], ["O", 0.8333, 0.8385, 0.9901], ["O", 0.2418, 0.5997, 0.7657], ["Si", 0.0142, 0.1517, 0.602], ["O", 0.0418, 0.2388, 0.7118], ["Si", 0.5271, 0.7922, 0.5452], ["Si", 0.8462, 0.3702, 0.587], ["Si", 0.9246, 0.7206, 0.8802], ["O", 0.4, 0.3688, 0.4271], ["Si", 0.0979, 0.612, 0.9428], ["Si", 0.8123, 0.9297, 0.8447], ["Si", 0.6983, 0.2838, 0.5097], ["Ga", 0.2372, 0.1343, 0.4731], ["O", 0.6737, 0.9092, 0.8641], ["O", 0.8904, 0.3622, 0.9853], ["O", 0.5031, 0.6991, 0.671], ["N", 0.2794, 0.297, 0.9055], ["O", 0.2094, 0.6315, 0.9759], ["O", 0.5939, 0.5632, 0.8925], ["Si", 0.1265, 0.6799, 0.8489], ["O", 0.8691, 0.5247, 0.5737], ["Si", 0.6504, 0.4539, 0.6473]]}, "structure_after_r2scan": {"lattice_angstrom": [[10.88, 0.0, 0.0], [0.0, 10.88, 0.0], [0.0, 0.0, 32.695]], "sites_fractional": [["Si", 0.0096, 0.9766, 0.4207], ["Si", 0.2473, 0.3257, 0.4318], ["Si", 0.9703, 0.4933, 0.4084], ["Si", 0.2528, 0.7773, 0.4183], ["Si", 0.4625, 0.9816, 0.4192], ["Si", 0.78, 0.2775, 0.4217], ["Si", 0.4756, 0.4948, 0.4197], ["Si", 0.7947, 0.7777, 0.4141], ["Si", 0.1259, 0.3772, 0.3736], ["Si", 0.3766, 0.1234, 0.3726], ["Si", 0.1283, 0.8801, 0.3709], ["Si", 0.3658, 0.6286, 0.3778], ["Si", 0.6258, 0.3788, 0.3798], ["Si", 0.8796, 0.1201, 0.3821], ["Si", 0.6276, 0.8844, 0.3785], ["Si", 0.8658, 0.6301, 0.3667], ["Si", 0.9992, 0.244, 0.3354], ["Si", 0.2525, 0.0042, 0.3313], ["Si", 0.0035, 0.7521, 0.331], ["Si", 0.2504, 0.5044, 0.3331], ["Si", 0.5052, 0.2533, 0.3353], ["Si", 0.7512, 0.0063, 0.3354], ["Si", 0.5003, 0.7512, 0.3361], ["Si", 0.7413, 0.4948, 0.3319], ["Si", 0.125, 0.125, 0.2912], ["Si", 0.375, 0.375, 0.2912], ["Si", 0.125, 0.625, 0.2912], ["Si", 0.375, 0.875, 0.2912], ["Si", 0.625, 0.125, 0.2912], ["Si", 0.875, 0.375, 0.2912], ["Si", 0.625, 0.625, 0.2912], ["Si", 0.875, 0.875, 0.2912], ["Si", 0.0, 0.0, 0.2496], ["Si", 0.25, 0.25, 0.2496], ["Si", 0.0, 0.5, 0.2496], ["Si", 0.25, 0.75, 0.2496], ["Si", 0.5, 0.0, 0.2496], ["Si", 0.75, 0.25, 0.2496], ["Si", 0.5, 0.5, 0.2496], ["Si", 0.75, 0.75, 0.2496], ["Si", 0.125, 0.375, 0.208], ["Si", 0.375, 0.125, 0.208], ["Si", 0.125, 0.875, 0.208], ["Si", 0.375, 0.625, 0.208], ["Si", 0.625, 0.375, 0.208], ["Si", 0.875, 0.125, 0.208], ["Si", 0.625, 0.875, 0.208], ["Si", 0.875, 0.625, 0.208], ["Si", 0.0, 0.25, 0.1664], ["Si", 0.25, 0.0, 0.1664], ["Si", 0.0, 0.75, 0.1664], ["Si", 0.25, 0.5, 0.1664], ["Si", 0.5, 0.25, 0.1664], ["Si", 0.75, 0.0, 0.1664], ["Si", 0.5, 0.75, 0.1664], ["Si", 0.75, 0.5, 0.1664], ["Si", 0.125, 0.125, 0.1248], ["Si", 0.375, 0.375, 0.1248], ["Si", 0.125, 0.625, 0.1248], ["Si", 0.375, 0.875, 0.1248], ["Si", 0.625, 0.125, 0.1248], ["Si", 0.875, 0.375, 0.1248], ["Si", 0.625, 0.625, 0.1248], ["Si", 0.875, 0.875, 0.1248], ["Si", 0.0021, 0.9991, 0.0817], ["Si", 0.2525, 0.2496, 0.0805], ["Si", 0.0012, 0.4983, 0.0834], ["Si", 0.2497, 0.7486, 0.0842], ["Si", 0.5009, 0.0007, 0.0836], ["Si", 0.7473, 0.2458, 0.0805], ["Si", 0.5048, 0.4992, 0.0844], ["Si", 0.7488, 0.7463, 0.0837], ["Si", 0.1227, 0.3746, 0.0387], ["Si", 0.3847, 0.1237, 0.0388], ["Si", 0.1248, 0.8661, 0.0412], ["Si", 0.3883, 0.6317, 0.045], ["Si", 0.6227, 0.3825, 0.0392], ["Si", 0.8717, 0.1149, 0.0371], ["Si", 0.6208, 0.8718, 0.0426], ["Si", 0.8814, 0.6291, 0.0433], ["Si", 0.9833, 0.2551, 0.9955], ["Si", 0.2866, 0.9624, 0.0048], ["Si", 0.9667, 0.7891, 0.9955], ["Si", 0.2553, 0.5204, 0.0064], ["Si", 0.5128, 0.2454, 0.9932], ["Si", 0.7509, 0.9692, 0.997], ["Si", 0.4923, 0.7616, 0.9978], ["Si", 0.7885, 0.4729, 0.0032], ["O", 0.017, 0.4685, 0.5248], ["O", 0.0522, 0.6473, 0.5867], ["O", 0.6923, 0.0065, 0.9506], ["N", 0.3653, 0.0822, 0.8657], ["O", 0.2684, 0.3854, 0.6514], ["Si", 0.015, 0.725, 0.4643], ["O", 0.8912, 0.0693, 0.5802], ["O", 0.205, 0.8428, 0.6248], ["N", 0.0243, 0.7721, 0.659], ["N", 0.3801, 0.5294, 0.7095], ["O", 0.1384, 0.1462, 0.5855], ["O", 0.6963, 0.5282, 0.7988], ["O", 0.1785, 0.1819, 0.7741], ["N", 0.5084, 0.5828, 0.4585], ["N", 0.0285, 0.174, 0.951], ["N", 0.0656, 0.69, 0.8966], ["N", 0.4925, 0.3872, 0.6494], ["O", 0.7476, 0.3799, 0.6283], ["O", 0.1864, 0.4292, 0.4634], ["Si", 0.2534, 0.6218, 0.7152], ["N", 0.9323, 0.84, 0.4363], ["Si", 0.9687, 0.3204, 0.7504], ["O", 0.508, 0.7913, 0.5964], ["O", 0.5688, 0.1896, 0.5211], ["O", 0.9719, 0.6643, 0.9652], ["O", 0.4623, 0.5377, 0.8178], ["Si", 0.1899, 0.4875, 0.7906], ["Si", 0.4871, 0.6657, 0.6228], ["Si", 0.025, 0.0962, 0.6949], ["Si", 0.5755, 0.6145, 0.7971], ["O", 0.895, 0.8732, 0.8766], ["N", 0.3642, 0.5752, 0.6052], ["O", 0.3856, 0.8629, 0.9847], ["O", 0.8931, 0.5485, 0.6826], ["O", 0.5135, 0.9423, 0.5324], ["Si", 0.7941, 0.5307, 0.7214], ["Si", 0.0104, 0.6322, 0.677], ["Si", 0.5207, 0.6067, 0.7075], ["O", 0.0781, 0.4158, 0.7682], ["O", 0.6678, 0.4295, 0.4962], ["Ga", 0.2433, 0.9534, 0.8683], ["O", 0.3463, 0.5607, 0.9062], ["O", 0.6136, 0.7308, 0.8226], ["O", 0.9454, 0.2199, 0.7852], ["O", 0.208, 0.808, 0.8422], ["O", 0.5961, 0.1284, 0.831], ["N", 0.6232, 0.5887, 0.6186], ["O", 0.7289, 0.72, 0.4533], ["O", 0.0919, 0.0388, 0.4571], ["N", 0.9648, 0.6837, 0.8292], ["O", 0.0476, 0.0108, 0.8018], ["Si", 0.4591, 0.3897, 0.8165], ["Si", 0.9567, 0.9435, 0.7686], ["O", 0.4101, 0.1448, 0.7838], ["N", 0.4767, 0.4882, 0.5402], ["Si", 0.2719, 0.4406, 0.9267], ["O", 0.5645, 0.3476, 0.783], ["O", 0.3127, 0.3741, 0.7929], ["O", 0.0851, 0.2263, 0.8485], ["O", 0.1204, 0.0285, 0.8968], ["O", 0.0225, 0.8848, 0.5752], ["Si", 0.9027, 0.7366, 0.7845], ["O", 0.757, 0.3083, 0.828], ["N", 0.5492, 0.6958, 0.9519], ["O", 0.2282, 0.0269, 0.9639], ["O", 0.3352, 0.3016, 0.5826], ["Si", 0.2485, 0.2066, 0.5565], ["Si", 0.4609, 0.0721, 0.8242], ["O", 0.4595, 0.3118, 0.8576], ["Si", 0.3699, 0.4143, 0.6133], ["O", 0.2304, 0.5371, 0.5353], ["N", 0.9429, 0.7028, 0.5113], ["O", 0.9865, 0.1131, 0.6485], ["O", 0.1774, 0.549, 0.835], ["O", 0.01, 0.5893, 0.4437], ["N", 0.6349, 0.7003, 0.5307], ["O", 0.7957, 0.6735, 0.902], ["O", 0.1289, 0.5636, 0.6934], ["Si", 0.0637, 0.1587, 0.8068], ["O", 0.4508, 0.7734, 0.8796], ["Si", 0.0744, 0.7845, 0.6058], ["Si", 0.1553, 0.4331, 0.5112], ["Ga", 0.7766, 0.7731, 0.5028], ["O", 0.6616, 0.2069, 0.984], ["O", 0.826, 0.0799, 0.8424], ["Ga", 0.1148, 0.2227, 0.9031], ["O", 0.3299, 0.4314, 0.9726], ["O", 0.3478, 0.2782, 0.7196], ["O", 0.1405, 0.9915, 0.6921], ["Si", 0.6422, 0.144, 0.9393], ["Si", 0.9709, 0.5933, 0.5464], ["O", 0.1632, 0.7569, 0.4592], ["N", 0.323, 0.1135, 0.522], ["Si", 0.7212, 0.1812, 0.851], ["O", 0.7123, 0.1998, 0.8996], ["Si", 0.1622, 0.8534, 0.6731], ["N", 0.825, 0.3939, 0.7482], ["O", 0.1667, 0.291, 0.5253], ["O", 0.2483, 0.7673, 0.7029], ["O", 0.9533, 0.3021, 0.5971], ["Si", 0.5459, 0.8371, 0.8473], ["O", 0.3604, 0.8769, 0.4312], ["O", 0.8143, 0.9263, 0.5226], ["O", 0.4692, 0.9249, 0.816], ["O", 0.7332, 0.521, 0.9593], ["O", 0.8834, 0.3862, 0.4284], ["Si", 0.474, 0.0754, 0.5112], ["Si", 0.6798, 0.6204, 0.9291], ["Si", 0.3105, 0.2354, 0.7646], ["O", 0.9351, 0.0261, 0.7278], ["O", 0.808, 0.8145, 0.5941], ["Si", 0.7145, 0.384, 0.7883], ["Ga", 0.7179, 0.6748, 0.5824], ["Si", 0.375, 0.3876, 0.6858], ["O", 0.0203, 0.9017, 0.9602], ["O", 0.0106, 0.8061, 0.756], ["Si", 0.5651, 0.5397, 0.5031], ["N", 0.8326, 0.8793, 0.795], ["O", 0.3806, 0.7278, 0.5349], ["Si", 0.0875, 0.0244, 0.9469], ["Si", 0.3649, 0.5834, 0.5504], ["O", 0.5403, 0.6661, 0.7524], ["O", 0.744, 0.227, 0.4677], ["N", 0.4903, 0.1965, 0.9369], ["O", 0.7633, 0.2973, 0.5503], ["O", 0.8346, 0.6482, 0.7504], ["Si", 0.8765, 0.9237, 0.5669], ["Si", 0.468, 0.6483, 0.9085], ["O", 0.491, 0.0521, 0.462], ["N", 0.6518, 0.5182, 0.6987], ["Si", 0.3956, 0.2172, 0.895], ["O", 0.1233, 0.474, 0.9281], ["O", 0.8248, 0.8407, 0.9886], ["O", 0.2249, 0.6058, 0.7636], ["Si", 0.9952, 0.1571, 0.6007], ["O", 0.0256, 0.2421, 0.7116], ["Si", 0.5087, 0.7985, 0.5455], ["Si", 0.8276, 0.3755, 0.5857], ["Si", 0.9183, 0.7264, 0.8804], ["O", 0.3903, 0.3669, 0.427], ["Si", 0.0917, 0.6171, 0.9417], ["Si", 0.8018, 0.9331, 0.8439], ["Si", 0.6797, 0.2856, 0.5088], ["Ga", 0.2214, 0.1402, 0.4716], ["O", 0.6638, 0.9128, 0.8637], ["O", 0.8865, 0.3685, 0.9858], ["O", 0.489, 0.7057, 0.6719], ["N", 0.2692, 0.2998, 0.9055], ["O", 0.2017, 0.6343, 0.9756], ["O", 0.5873, 0.5681, 0.8927], ["Si", 0.1191, 0.6865, 0.8477], ["O", 0.8495, 0.5292, 0.5728], ["Si", 0.6342, 0.4603, 0.6466]]}, "definitions": "The barrier for holes is the channel's valence edge less the insulator's, and that for electrons is the insulator's conduction edge less the channel's. By our own rule, the glass's valence edge passes over one filled level for every 20 anions, which in oxides usually puts it 0.2 to 0.7 eV under the highest, and with nitrogen can put it further. Its conduction edge passes over up to as many empty levels that are spread over fewer than ten atoms.", "run_times": ["r²SCAN and HSE06 on the channel's crystal in our DFT code (8 atoms): 26 s on 16 vCPUs (Intel Xeon).", "melt, quench and vibrations of the glass with PET-MAD, 6 runs (119 atoms): 2,761 to 3,071 s each on 4 vCPUs (AMD EPYC).", "r²SCAN relaxation of the glass in our DFT code, 5 runs (119 atoms): 201 to 391 s each on 16 vCPUs (Intel Xeon).", "levels of the glass in our DFT code, once with HSE06 and twice with dielectric-dependent PBE0, 5 runs (119 atoms): 186 to 902 s each on 16 vCPUs (AMD EPYC, Intel Xeon).", "r²SCAN relaxation of the glass in our DFT code, with no result: 1,004 s on 16 vCPUs (Intel Xeon).", "melt and quench of the insulator on the channel with PET-MAD, 10 runs (241 atoms): 746 to 1,467 s each on 16 vCPUs (AMD EPYC, Intel Xeon).", "r²SCAN relaxation of the stack in our DFT code, 10 runs (241 atoms): 98 to 322 s each on 16 vCPUs (AMD EPYC, Intel Xeon)."]}